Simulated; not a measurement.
{"formula": "Ca3FeN3", "space_group": "P6_3/m", "property": "magnetic moments under pressure", "method": {"name": "r²SCAN, from cells of slightly less and more volume with the shape and atoms relaxed, at 0 K", "program": "dft", "known_error": "In our tests of r²SCAN on three strongly magnetic metals, the net moment's fall with pressure was within 12% of the measured one in two of them, but three times too small in YFe₂, and in 29 crystals whose d ln m/d ln V was 1 or more, another meta-GGA found no magnetic order in half, and typically differed by a factor of two in the rest."}, "notes": ["The remaining notes are on the crystal's structure and ground state.", "r²SCAN can give a metal moments that are too large, or that the real one lacks, and can choose the wrong order."], "caution": "The crystal's structure or ground state is in some doubt; see the notes after the results.", "structure": {"cell": {"a": 7.166, "c": 4.963}, "sites": [["Ca", "6h", 0.3597, 0.0844, 0.25], ["Fe", "2c", "1/3", "2/3", 0.25], ["N", "6h", 0.1045, 0.6969, 0.25]], "relaxed_in": "r²SCAN", "starting_structure": "a calculated one from the Materials Project"}, "values": {"log_moment_slope_with_log_volume": 0.27, "hydrostatic_bulk_modulus_GPa": 84.0}, "ground_state": {"method": "r²SCAN", "program": "dft", "energy_above_hull_meV_per_atom": 0, "magnetic_order": "antiferromagnetic"}, "notes_on_the_results": {"notes": ["With 2% less and more volume (steps of 0.02 in ln V), and the shape and atoms relaxed, in the same magnetic order, the pressure changes by +1.78 and −1.58 GPa, which is a bulk modulus of 84.0 GPa. Each 1% of volume changes a by 0.37% and c by 0.26%.", "The integral of the spin density's size, which is 0.44 μB per atom, changes by −0.55% when squeezed and by +0.51% when stretched, so d ln m/d ln V is 0.27.", "The remaining notes are on the crystal's structure and ground state.", "The Fe ions lie on a symmetry axis and, by a rough count from the net moment, may have their d level partly filled. Uniform strains that split it led to no clearly lower state, but no run started from a Jahn–Teller distortion that alternates from ion to ion. So r²SCAN could have missed a gap that needs such a distortion, or an order of the orbitals or charges.", "The ground state's bands, in r²SCAN, touch or overlap only slightly, and that functional can close a real gap."]}, "run_times": {"this_property": ["r²SCAN relaxation in a fixed cell, 7 runs (14 atoms, 490 k-points, spin-polarised): from 31 s (1 step) to 54 s (4 steps) on 16 vCPUs (AMD EPYC), summing to 5.1 min."]}}